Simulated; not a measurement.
{"material": "amorphous Zn₃₉In₃₇Hf₂₄ oxide", "family": "amorphous oxide semiconductors", "design": {"base": "In", "second": "Zn", "second_percent": 39, "third": "Hf", "third_percent": 24, "fourth": null, "fourth_percent": 0}, "nominal_atomic_percent": {"Hf": 9.9, "In": 15.26, "O": 58.76, "Zn": 16.08}, "method": "One cell of this glass, which learned potentials quenched from the melt and DFT then relaxed. One cell's values scatter about the glass's. Springs kept the hot anions from pairing. So fast a quench leaves more disorder than a real glass has, and the composition may really crystallise or unmix. VASP then calculated the cells in r²SCAN+rVV10 at one k-point, without spin. A cell counts as relaxed if no force is over 0.15 eV/Å. A learned potential proposes how the ions follow a strain or a field, and directions in which it slides are pinned. That can leave one cell's modulus a fifth too high. The moduli are Voigt's averages, an upper bound. Neighbours are counted within 1.32 times the cation's usual distance to its three nearest anions, and their means are over the cations. The mean bond length averages each kind of bond's median. The formation energy is from the elements' crystals and molecules, whose runs had their own cutoff and k-meshes, with no correction. The electrons' responses are plain r²SCAN's. ε∞ is from our DFT code, by perturbation theory on a 3×3×3 mesh, with the cells as VASP had relaxed them. The ions' part of κ is VASP's, with Born charges from a finite field at one k-point. The spectrum is VASP's, of independent electrons on a 3×3×3 mesh, with the empty bands raised by HSE06's shift. Tauc's line is fitted where α is 30,000 to 200,000 per cm, and no gap is given where it ends well below the cells' lowest transitions. The index is at 633 nm, from our DFT code's ε∞, with that spectrum's dispersion.", "check_against_measurements": {"summary": "Against measurements on dense films and bulk glasses of oxides and oxynitrides, this method's mean error, and its root-mean-square error in a change, were: density 1% low and 5% (45 cases); Young's modulus 18% low and 21% (29 cases); index 1% high and 3% (34 cases); dielectric constant κ 3% low and 37% (76 cases); Tauc gap 13% low and 23% (31 cases, and 1 with no value). Over amorphous materials of all sorts, they were 1% high and 2% for 50 bond lengths, and 1% high and 13% for 53 coordination numbers. No formation energy or thermal conductivity was compared. Those cases had ε∞ from VASP's finite field at one k-point, so the index and κ with our DFT code's ε∞ haven't been compared with measurements.", "properties": {"density": {"bar": "met", "least_change_taken_as_resolved": "12%"}, "Young's modulus": {"bar": "missed, with an error in a change of 21% (23% among films), against a bar of 11% and 64% for predicting no change", "least_change_taken_as_resolved": "26%"}, "refractive index": {"bar": "missed, with an error in a change of 4.1% among films, against a bar of 3.5% and 19% for predicting no change", "least_change_taken_as_resolved": "7%"}, "dielectric constant κ": {"bar": "missed, with an error in a change of 37% (45% among films), against a bar of 15% and 90% for predicting no change", "least_change_taken_as_resolved": "57%"}, "mean bond length": {"bar": "missed, with an error in a change of 2.7% among films, against a bar of 2% and 22% for predicting no change", "least_change_taken_as_resolved": "4%"}, "mean coordination number": {"bar": "missed, with an error in a change of 13% (15% among films), against a bar of 10% and 69% for predicting no change", "least_change_taken_as_resolved": "17%"}}}, "atoms_in_the_cell": {"Hf": 10, "In": 16, "O": 60, "Zn": 16}, "density_g_per_cm3": 7.222, "youngs_modulus_gpa": 104.645, "mean_coordination": 5.238, "mean_bond_length_angstrom": 2.092, "formation_energy_ev_per_atom": -2.229, "static_dielectric_constant": 17.077, "refractive_index": 2.131, "bulk_modulus_gpa": 108.833, "shear_modulus_gpa": 39.054, "electronic_dielectric_constant": 4.347, "hse06_gap_between_levels_at_gamma_ev": 2.935, "failures": [], "structure_from_the_learned_potential": {"cubic_cell_side_angstrom": 10.93, "positions_angstrom": {"Hf": [[7.265, 1.094, 10.254], [8.372, 3.309, 2.229], [8.269, 10.555, 2.744], [8.388, 4.034, 6.043], [7.156, 6.904, 9.411], [10.779, 2.081, 4.351], [5.717, 9.788, 4.663], [9.829, 9.364, 10.374], [9.631, 3.993, 9.683], [3.31, 8.764, 2.478]], "In": [[2.316, 0.097, 0.303], [9.74, 1.295, 8.083], [0.674, 3.534, 1.471], [9.809, 6.789, 7.217], [4.553, 0.52, 8.094], [7.135, 9.321, 7.663], [2.013, 2.805, 9.566], [0.837, 6.658, 9.754], [4.828, 3.624, 7.374], [7.981, 7.479, 4.285], [2.664, 4.059, 4.301], [10.501, 9.873, 6.056], [3.94, 6.49, 8.617], [6.013, 6.158, 1.872], [6.227, 3.942, 10.244], [0.133, 8.781, 2.984]], "O": [[7.011, 10.909, 1.122], [7.888, 5.193, 1.877], [5.563, 2.284, 9.153], [3.724, 1.477, 1.344], [4.247, 0.009, 3.623], [9.641, 3.251, 0.653], [4.168, 9.738, 0.847], [1.752, 10.216, 2.253], [7.651, 3.671, 4.14], [6.817, 0.595, 4.178], [9.664, 7.111, 2.879], [4.397, 4.867, 5.65], [10.554, 8.642, 7.866], [0.485, 0.368, 7.402], [9.616, 9.638, 1.452], [4.498, 3.153, 3.574], [2.766, 6.883, 10.245], [10.009, 7.276, 10.585], [7.012, 2.562, 0.789], [9.126, 5.964, 5.339], [9.484, 2.398, 5.962], [5.855, 10.702, 6.547], [4.058, 8.498, 4.392], [1.348, 2.959, 5.749], [6.08, 10.613, 9.353], [1.523, 2.421, 3.214], [2.851, 0.839, 9.298], [10.249, 3.868, 3.188], [0.142, 2.924, 8.539], [2.948, 4.176, 8.321], [0.838, 6.052, 7.685], [8.052, 8.796, 9.541], [9.296, 4.758, 7.725], [2.94, 10.322, 7.087], [4.279, 7.184, 1.891], [1.302, 5.538, 4.716], [3.993, 1.868, 6.421], [6.951, 7.462, 0.518], [5.665, 5.275, 8.631], [6.528, 8.273, 5.752], [3.449, 7.278, 6.758], [5.441, 7.953, 9.067], [0.991, 8.481, 5.132], [7.989, 5.167, 10.091], [8.321, 2.521, 9.12], [9.341, 9.442, 4.265], [6.886, 9.053, 3.193], [8.586, 10.797, 6.912], [6.219, 6.238, 3.983], [7.85, 7.201, 7.589], [9.259, 1.396, 3.056], [2.435, 4.548, 2.037], [1.236, 1.926, 0.293], [0.927, 9.68, 10.202], [6.731, 3.032, 6.527], [0.58, 4.694, 10.455], [1.702, 7.621, 2.18], [9.103, 0.267, 9.914], [4.958, 4.723, 0.724], [0.696, 0.352, 4.778]], "Zn": [[1.701, 6.79, 6.033], [5.211, 0.374, 1.692], [8.86, 6.7, 1.12], [10.545, 5.682, 3.857], [7.396, 1.166, 5.991], [2.554, 0.873, 3.036], [1.59, 10.136, 8.485], [5.853, 4.322, 4.386], [4.92, 6.85, 5.426], [2.802, 6.176, 1.146], [2.007, 1.124, 6.307], [5.709, 9.058, 10.735], [2.793, 9.014, 5.791], [1.104, 4.156, 7.216], [4.001, 3.329, 1.628], [4.89, 1.621, 4.687]]}}, "structure_relaxed_by_dft": {"cubic_cell_side_angstrom": 10.897, "positions_angstrom": {"Hf": [[7.234, 1.072, 10.206], [8.332, 3.27, 2.233], [8.257, 10.503, 2.696], [8.361, 4.044, 6.037], [7.114, 6.868, 9.373], [10.733, 2.073, 4.347], [5.7, 9.766, 4.634], [9.808, 9.316, 10.257], [9.621, 3.991, 9.677], [3.291, 8.731, 2.463]], "In": [[2.316, 0.086, 0.299], [9.709, 1.314, 8.048], [0.682, 3.51, 1.485], [9.785, 6.782, 7.22], [4.538, 0.528, 8.047], [7.102, 9.3, 7.628], [2.025, 2.804, 9.559], [0.853, 6.67, 9.756], [4.812, 3.62, 7.363], [7.965, 7.456, 4.278], [2.664, 4.035, 4.302], [10.46, 9.852, 6.049], [3.918, 6.465, 8.586], [5.998, 6.138, 1.87], [6.236, 3.923, 10.219], [0.123, 8.757, 2.956]], "O": [[6.983, 10.843, 1.088], [7.85, 5.156, 1.878], [5.546, 2.268, 9.128], [3.713, 1.463, 1.333], [4.23, 0.003, 3.609], [9.618, 3.233, 0.669], [4.156, 9.701, 0.846], [1.732, 10.177, 2.246], [7.641, 3.648, 4.144], [6.786, 0.615, 4.119], [9.625, 7.09, 2.866], [4.368, 4.857, 5.639], [10.477, 8.649, 7.921], [0.485, 0.361, 7.391], [9.591, 9.598, 1.403], [4.5, 3.147, 3.559], [2.782, 6.879, 10.231], [9.948, 7.236, 10.525], [6.984, 2.527, 0.798], [9.107, 5.953, 5.335], [9.438, 2.38, 5.961], [5.842, 10.711, 6.491], [4.046, 8.474, 4.373], [1.312, 2.973, 5.742], [6.061, 10.576, 9.288], [1.523, 2.411, 3.227], [2.847, 0.845, 9.265], [10.216, 3.84, 3.198], [0.158, 2.91, 8.539], [2.953, 4.188, 8.322], [0.844, 6.066, 7.683], [8.003, 8.766, 9.497], [9.305, 4.736, 7.71], [2.944, 10.298, 7.059], [4.267, 7.146, 1.921], [1.313, 5.527, 4.675], [3.957, 1.887, 6.389], [6.914, 7.437, 0.504], [5.663, 5.263, 8.613], [6.503, 8.263, 5.739], [3.434, 7.274, 6.741], [5.41, 7.933, 9.018], [0.958, 8.446, 5.148], [7.985, 5.159, 10.071], [8.288, 2.53, 9.112], [9.3, 9.424, 4.243], [6.867, 9.019, 3.167], [8.563, 10.768, 6.88], [6.214, 6.222, 3.986], [7.816, 7.15, 7.549], [9.226, 1.382, 3.038], [2.439, 4.521, 2.045], [1.224, 1.904, 0.296], [0.962, 9.602, 10.172], [6.706, 3.049, 6.523], [0.592, 4.697, 10.444], [1.677, 7.589, 2.155], [9.078, 0.262, 9.863], [4.941, 4.708, 0.706], [0.694, 0.344, 4.764]], "Zn": [[1.703, 6.754, 6.01], [5.205, 0.377, 1.701], [8.828, 6.662, 1.107], [10.513, 5.665, 3.84], [7.399, 1.177, 5.933], [2.536, 0.86, 3.044], [1.608, 10.099, 8.459], [5.839, 4.319, 4.385], [4.904, 6.837, 5.416], [2.801, 6.14, 1.146], [1.991, 1.144, 6.303], [5.699, 9.03, 10.698], [2.778, 9.002, 5.757], [1.067, 4.164, 7.216], [3.997, 3.308, 1.611], [4.895, 1.62, 4.67]]}}, "run_times": ["r²SCAN response to a field in our DFT code, 4 runs (97 to 104 atoms): 34 to 41 s each on one H100."]}